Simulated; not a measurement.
{"formula": "ScCo2Si3", "space_group": "C2/m", "property": "optical response and colour of a metal", "method": {"name": "r²SCAN", "program": "dft", "known_error": "In our tests on 21 metals, its reflectance near 633 nm missed the measured one by 4 percentage points in the median, but by 19 to 28 in copper, TiN and AuAl₂, and in an earlier test by 38 in VN."}, "notes": ["The spectrum is that of independent particles, without local fields or spin–orbit coupling. The free electrons' damping isn't calculated, but taken as 0.1 eV. The transitions between bands are smeared by 0.1 eV, and their lifetimes, which would smooth peaks and dips, are left out.", "A reflectance is a flat surface's at normal incidence, and the colour is that of its mirror reflection in daylight. They and ε are means over polarisations. The film is free-standing and has that mean ε, and the sunlight is AM1.5G. The sphere is far smaller than the wavelength, and a value for a range is a mean over photon energy.", "The lowest plasmon is taken as the first energy at which ε₁ rises through zero with an ε₂ under 2, or under 5 if that zero is sharp. The strongest peak of energy loss can lie far higher. Over 8 eV ε₁ often grazes zero, so the plasmon can be many eV wide, and another zero could have counted. Its energy hasn't been tested against measurement.", "The remaining notes are on the crystal's structure and ground state.", "r²SCAN puts the magnetic metals Cr, Fe and Co too low in energy beside many of their compounds, so one that has been made can seem unstable, most of all where that element is among its competing phases."], "values": {"unscreened_plasma_energy_of_free_electrons_eV": 2.8, "least_unscreened_plasma_energy_over_polarisations_eV": 1.56, "polarisation_of_plasmon_and_onset": "in the direction in which the crystal conducts best", "lowest_plasmon_eV": 19.35, "interband_onset_eV": null, "reflectance_percent": {"450 nm": 46, "550 nm": 47, "633 nm": 47, "650 nm": 47}, "permittivity_at_633_nm": {"ε1": 6.6, "ε2": 17}, "interband_ε2": {"0.5 eV": 34, "0.75 eV": 26, "1 eV": 28, "1.25 eV": 27, "1.5 eV": 20, "2 eV": 17, "3 eV": 15, "5 eV": 11}, "colour_CIELAB": {"L*": 74, "a*": -1, "b*": 0, "C*": 1}, "sunlight_absorbed_by_an_opaque_piece_percent": 49, "daylight_through_a_10_nm_film_percent": 25, "width_of_hyperbolic_range_eV": 0.05, "absorption_of_a_small_sphere_in_water_um2_per_um3": {"400 to 700 nm": 12, "700 to 1350 nm": 5.3}, "mean_interband_ε2_from_800_to_2500_nm": 27}, "structure": {"cell": {"a": 14.921, "b": 3.654, "c": 8.958, "beta": 103.96}, "sites": [["Sc", "2a", 0, 0, 0], ["Sc", "4i", 0.1467, 0, 0.6987], ["Co", "4i", 0.2088, 0, 0.0855], ["Co", "4i", 0.3552, 0, 0.5579], ["Co", "4i", 0.4955, 0, 0.2369], ["Si", "2d", 0, 0.5, 0.5], ["Si", "4i", 0.053, 0, 0.3599], ["Si", "4i", 0.2262, 0, 0.3686], ["Si", "4i", 0.3581, 0, 0.0729], ["Si", "4i", 0.3595, 0, 0.8113]], "relaxed_in": "r²SCAN", "starting_structure": "a calculated one from the Alexandria database"}, "ground_state": {"method": "r²SCAN", "program": "dft", "energy_above_hull_meV_per_atom": 54, "magnetic_order": "none"}, "notes_on_the_results": {"notes": ["The free electrons' plasma energy is 2.80 eV (4.2 along b, 1.8 at 11° from a and 1.6 at 25° from c). The plasmon is given for light polarised in the direction in which the crystal conducts best. That polarisation's ε₁ first rises through zero at 1.11 eV, but with an ε₂ of 18 that is too damped to count as a plasmon. The lowest zero that is sharp, or has little loss, is the plasmon at 19.35 eV.", "For light polarised in the direction in which the crystal conducts best, the ε₂ of the transitions between bands is already over 1 at 0.3 eV, the lowest energy that is looked at, so no onset is given. A clear window, in which it stays under 1 just above the plasmon, is looked for only where the plasmon lies under 5 eV.", "At 633 nm, depending on the polarisation, the reflectance runs from 42 to 52%, a contrast of 10 points.", "The absorption of a small sphere of it in water has no strong, clear peak between 0.5 and 5 eV, but rises to 41 μm² per μm³ by 5 eV. The sphere's plasmon needs ε₁ near −3.5 and a small ε₂.", "From 0.41 eV to 0.46 eV the crystal is hyperbolic: ε₁ is negative for one polarisation and positive for another, and in both larger in size than ε₂. The loss matters least at 0.44 eV, where ε is −65 + 58i along b and 37 + 37i at 5° from c. Its lower end is set by the positive ε₁, and just beyond it ε is 35 + 36i at 4° from c. Its upper end is set by the positive ε₁, and just beyond it ε is 38 + 38i at 6° from c."]}, "run_times": {"this_property": ["r²SCAN single point with independent-particle optics (18 atoms, 288 k-points, 144-point k-mesh for the optics, 207 bands, k·p interpolation between the k-points): 42 s on 16 vCPUs (AMD EPYC)."]}}